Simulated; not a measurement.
{"formula": "Ba2InOsO6", "space_group": "Fm-3m", "property": "dielectric response", "method": {"name": "r²SCAN finite displacements for the vibrations and the Born charges, by forces and Berry phases, and HSE06 perturbation theory for the electronic permittivity, at 0 K, in its magnetic order and averaged over that order's domains", "program": "dft", "known_error": "In our tests of this method on magnetic insulators in which HSE06 gave a value, most of them with a U, the electronic permittivity was typically 5% from the measured one (12 crystals, whose mean errors reached 10%), and the static one typically 7% (15, many measured at room temperature, whose mean errors reached 21%), but no tested crystal had a moment on a 4d or 5d metal."}, "notes": ["Perturbation theory here doesn't take r²SCAN with spin, so the electronic permittivity is HSE06's, on the same structure.", "The indices and the reflectance, at normal incidence, hold well below the gap and above the vibrations, and the polarisability is by Clausius and Mossotti's relation.", "Tensors have x along a and y in the plane of a and b, and a Born tensor is that of the atom at its site's listed position, with a row for each direction of the field.", "The listed frequencies are harmonic, at Γ and transverse, with each degenerate set given once. Stability away from Γ wasn't calculated.", "The values leave out spin–orbit coupling.", "The remaining notes are on the crystal's structure and ground state.", "The magnetic orders were compared without spin–orbit coupling, which is strong on Os, and can change which is lowest.", "r²SCAN can choose the wrong magnetic order, or give one to a crystal that really has none."], "caution": "Some of these results are doubtful; see the notes after them.", "values": {"static_permittivity": 19.9, "electronic_permittivity": 4.8, "ionic_permittivity": 15.1, "refractive_index": 2.19, "principal_refractive_indices": [2.192, 2.192, 2.192], "birefringence": 0.0, "reflectance_below_the_gap": 0.139, "electronic_polarisability_Å3_per_formula_unit": 18.6, "static_permittivity_tensor": [[19.9, 0, 0], [0, 19.9, 0], [0, 0, 19.9]], "electronic_permittivity_tensor": [[4.8, 0, 0], [0, 4.8, 0], [0, 0, 4.8]], "born_charges_e": [{"site": "Ba", "mean": 2.77}, {"site": "In", "mean": 4.62}, {"site": "Os", "mean": 5.6}, {"site": "O", "mean": -2.63, "tensor": [[-4.35, 0, 0], [0, -1.76, 0], [0, 0, -1.76]]}], "infrared_active_frequencies_cm-1": [120, 210, 292, 578], "permittivity_that_each_adds": [4.57, 5.17, 3.25, 2.1], "other_optical_frequencies_cm-1": [75, 114, 247, 336, 578, 792], "highest_polar_longitudinal_frequency_cm-1": 728}, "structure": {"cell": {"a": 8.237}, "sites": [["Ba", "8c", 0.25, 0.25, 0.25], ["In", "4a", 0, 0, 0], ["Os", "4b", 0.5, 0.5, 0.5], ["O", "24e", 0.2608, 0, 0]], "relaxed_in": "r²SCAN", "starting_structure": "a calculated one from the Materials Cloud three-dimensional crystals database, as copied in the data set Massive Atomic Diversity"}, "ground_state": {"method": "r²SCAN", "program": "dft", "energy_above_hull_meV_per_atom": 0, "magnetic_order": "antiferromagnetic"}, "notes_on_the_results": {"notes": ["Of the 15.1 that the ions add to the mean permittivity, 5.17 comes from the vibration at 210 cm⁻¹ (kinetic energy 68% In and 23% O), 4.57 from that at 120 cm⁻¹ (59% Ba and 22% Os) and 3.25 from that at 292 cm⁻¹ (58% O and 37% Os). The polar vibrations' mean frequency, weighted by what each adds and taken over inverse squares, is 177 cm⁻¹.", "The lowest optical vibration's kinetic energy is 100% O, and the highest one's 100% O.", "Where the gap without exact exchange is narrow or closed, as it is here, HSE06's electronic permittivity can be far off.", "Whether it has a gap depends on its magnetic state, since it is a metal in at least one other that was tried.", "The structure's symmetry forbids piezoelectricity.", "For comparison, the crystal was relaxed again and calculated wholly in PBEsol, with a U of 2.5 eV on Os. Its volume there is 1.5% smaller. Its gap on the k-mesh is then 1.12 eV. That gives a mean electronic permittivity of 5.89 and a static one of 22.9, with the lowest vibration at 29i cm⁻¹. That relaxation, and any run in PBEsol with phonons or Berry phases, count in this record's times, but not in its values.", "The remaining notes are on the crystal's structure and ground state.", "Without a U, the gap in r²SCAN of a compound with moments on an open d shell can be several times too narrow."]}, "run_times": {"this_property": ["r²SCAN finite-difference Γ-point phonons with their ground state (20 atoms, 96 k-points, spin-polarised): 4.0 min on 16 vCPUs (Intel Xeon).", "r²SCAN single point with Berry-phase polarisation, 13 runs (20 atoms, 245 k-points, spin-polarised): 12 to 91 s each on 16 vCPUs (Intel Xeon), summing to 8.4 min.", "HSE06 single point (20 atoms, 36 k-points, spin-polarised): 45 s on 16 vCPUs (Intel Xeon).", "HSE06 DFPT permittivity and Born charges with their ground state (20 atoms, 36 k-points, further k-points of its own for the field's response, spin-polarised): 6.0 min on 32 vCPUs (Intel Xeon).", "PBEsol+U single point, 2 runs (20 atoms, spin-polarised): 11 s (36 k-points) and 18 s (150 k-points) on 4 vCPUs (AMD EPYC).", "PBEsol+U relaxation (20 atoms, 36 k-points, spin-polarised, 5 steps): 20 s on 4 vCPUs (AMD EPYC).", "PBEsol+U single point with band energies, 2 runs (20 atoms, 150 k-points, spin-polarised): 13 s (bands at 38 k-points) and 23 s (bands at 66 k-points) on 16 vCPUs (AMD EPYC).", "PBEsol+U single point with band energies (20 atoms, 150 k-points, bands at 12 k-points, spin-polarised): 29 s on 4 vCPUs (AMD EPYC).", "PBEsol+U DFPT Γ-point phonons, permittivity and Born charges with their ground state (20 atoms, 96 k-points, further k-points of its own for the field's response, spin-polarised): 3.3 min on 16 vCPUs (Intel Xeon).", "Together these used 7.8 vCPU-hours."]}}